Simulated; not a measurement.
{"formula": "Ag2SbSe2S", "space_group": "Cmc2_1", "property": "Mössbauer parameters", "of": {"nucleus": "121Sb"}, "method": {"name": "r²SCAN+rVV10", "program": "dft", "known_error": "In our tests its isomer shifts missed 16 measured ones by 0.5 mm/s on average, and its quadrupole couplings missed 83 measured ones of various elements, three of them Sb's, by 10% in the median."}, "notes": ["The parameters are for atoms at rest. Velocities are for the γ ray of 37.13 keV. The coupling is eQVzz, for the ground level's tabulated quadrupole moment Q of −543 mb (Stone, IAEA, INDC(NDS)-0833, 2021).", "The isomer shift is against InSb, from the density at the nucleus by a straight line that is fitted to the measured shifts of 16 sites. In our tests that line put InSb itself at +0.47 mm/s, and not at zero. How well it ranks similar crystals hasn't been tested.", "Spin–orbit coupling is left out, which can move the gradients at and beside Sb. In our tests it moved some heavy elements' by next to nothing, and Bi's in Bi₂Se₃ by over half."], "caution": "The crystal's structure or ground state is in some doubt; see the notes after the results.", "structure": {"cell": {"a": 11.783, "b": 6.678, "c": 7.481}, "sites": [["Ag", "8b", 0.1742, 0.2731, 0], ["Sb", "4a", 0, 0.2267, 0.4987], ["Se", "8b", 0.1648, 0.0836, 0.2995], ["S", "4a", 0, 0.4379, 0.8813]], "relaxed_in": "r²SCAN+rVV10", "starting_structure": "a calculated one from the Alexandria database"}, "values": {"sites": {"Sb": {"isomer_shift_mm_per_s": -4.23, "quadrupole_coupling_mm_per_s": 7.6, "Vzz_1e21_V_per_m2": -17.3, "asymmetry": 0.15, "Vzz_axis": "at 42° to its shortest bond (to S)"}}}, "ground_state": {"method": "r²SCAN+rVV10", "program": "dft", "energy_above_hull_meV_per_atom": 101, "magnetic_order": "none"}, "notes_on_the_results": {"notes": ["By Löwdin's projections, Sb's valence shell holds 1.80 s and 2.54 p electrons, of which the p orbital along the axis of Vzz holds 0.96 electrons, and the two across it 0.79 each on average. These counts move charge from anions to cations, so they compare only between sites with like neighbours, and to about 0.03 electron. In our tests an imbalance of under 0.2 electron followed the gradient poorly. In a few test crystals an s electron was worth about −19 mm/s of shift, and a p electron +1.", "The remaining notes are on the crystal's structure and ground state.", "The crystal's relaxation moved far from the starting structure."]}, "run_times": {"this_property": ["r²SCAN+rVV10 single point with electric field gradients, 2 runs (12 atoms): 25 s (300 k-points) and 34 s (700 k-points) on 16 vCPUs (AMD EPYC).", "r²SCAN+rVV10 single point (12 atoms, 300 k-points): 28 s on 16 vCPUs (AMD EPYC).", "Together these used 23 vCPU-minutes."]}}